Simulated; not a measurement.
{"molecule": "OMCTS", "what": "How octamethylcyclotetrasiloxane ionises, takes up an electron and breaks into ions, in the gas", "formula": "C8H24O4Si4", "smiles": "C[Si]1(C)O[Si](C)(C)O[Si](C)(C)O[Si](C)(C)O1", "about": "Each species is calculated as one molecule in vacuum, in its lowest form found. Molecules are chosen to fill series, and some have never been made.", "series": ["The ions of siloxanes, in the gas", "Ions by the loss of CH3 from siloxanes, in the gas", "Ions by the loss of H from siloxanes, in the gas"], "method": {"program": "PySCF 2.15.1, with density fitting. Our own code converges most of its orbitals, by direct minimisation, moves the atoms, and does some of its sums in a faster order.", "structures": "Relaxed in ωB97X-D3(BJ) and def2-TZVP (def2-SVP on C and H past 12 atoms), with core potentials beyond Kr, and with diffuse s and p functions for an anion. Differences of its forces gave the harmonic vibrations. Hirshfeld's charges and spins rest on spherical, spin-restricted Hartree–Fock atoms in their ground configurations, with fractional fillings.", "search": "A neutral's shapes, conformers and spins were searched with the learned potential OrbMol-v2, and then with DFT. Each ion was relaxed in its likely spins, first in def2-SVP, from the neutral's structure, from forms that the potential proposed and, with up to 8 atoms, from stretched and bent ones. It's the lowest form that any start reached, even if its bonds changed. Other isomers weren't searched for, and may lie lower.", "energies": "Differences of single points on those structures, with all electrons and scalar relativity (X2C), in x2c-TZVPPall with diffuse s, p and d functions (on H, x2c-TZVPall with a diffuse s). Each electronic state is the lowest found in ωB97X-D3(BJ), and the other methods start from it. Open shells are unrestricted, and so is a singlet where that was found to lower it. The main method is ωB97M-V, whose VV10 term is added after convergence, and B2GP-PLYP is a double hybrid. Each species has the spin that is lowest in ωB97M-V, unless all three other functionals put another lower. PBE0, and r²SCAN more so, tend to spread a hole or an extra electron too widely, which makes such ions too stable. An anion counts only if it holds its electron, in ωB97M-V and at its own structure, since the energy of one that doesn't depends on the basis.", "shared_terms": "Every method's value includes the same spin–orbit shift, from two-component X2C with Boettger's screening, in a split-valence basis, with 30% exact and 70% non-collinear Slater exchange, whose spin part is scaled where a transition metal's spin would otherwise change. In tests that scaling itself lowered a state by up to 0.14 eV (2% of an ionisation energy), and which states had it isn't recorded. The shift can also miss much of a degenerate level's lowering, which matters most in small radicals of heavy metals. Adiabatic values and thresholds are for 0 K, with the same unscaled zero-point energies. Vertical ones have none. An affinity is positive where the anion lies below the neutral.", "neutrals_whose_search_was_refined_in_PBE0-D3(BJ)_in_dft": ["CH3"]}, "checks_against_measurements": ["On 58 measured vertical ionisation energies of main-group molecules (all closed-shell, and mostly halides, hydrides and organics), ωB97M-V is off by a mean of 0.14 eV (1.3%), which passes the limit of 3% that was set beforehand, as do its trends. Its mean signed error is -0.7%, and its largest is 0.64 eV. Its differences between related molecules are 8% off, and 123 of the 123 that are clearly not zero have the right sign. The other methods' mean errors are PBE0-D3(BJ) 2.6% on 58, r²SCAN-D4 3.9% on 58, B2GP-PLYP-D3(BJ) 1.5% on 58, CCSD(T) 0.8% on 57.", "On 34 measured adiabatic ionisation energies of main-group molecules (mostly small hydrides, halides and alkyls, and none of Ga, In, Sn or Zn), ωB97M-V is off by a mean of 0.16 eV (1.6%), which passes the limit of 3% that was set beforehand, as do its trends. Its mean signed error is -1.5%, and its largest is 0.49 eV. Its differences between related molecules are 6% off, and 62 of the 63 that are clearly not zero have the right sign. The other methods' mean errors are PBE0-D3(BJ) 2.0% on 52, r²SCAN-D4 2.6% on 52, B2GP-PLYP-D3(BJ) 1.4% on 52, CCSD(T) 0.7% on 52. Cases that ωB97M-V was probably fitted to don't count for it.", "On 16 measured thresholds of dissociative ionisation (of halomethanes, three hydrides and three carbonyls), ωB97M-V is off by a mean of 0.25 eV (2.1%), which passes the limit of 3% that was set beforehand, as do its trends. It had no case like this one, so this counts as unchecked.", "Vertical affinities and the other thresholds have no check of their own."], "check_of_the_search": "120 of these molecules, of up to 25 atoms, were drawn at random and calculated again from other starts, with twice the search. Of 63 main-group ones, 59 kept their ionisation energies and adiabatic affinity within 0.05 eV (about 0.5% of an ionisation energy), and in 1 a value changed by over 0.2 eV or only one search found the ion. Of 57 with a transition metal, 54 kept their ionisation energies and adiabatic affinity within 0.05 eV (about 0.5% of an ionisation energy), and in none a value changed by over 0.2 eV or only one search found the ion.", "check_in_a_second_code": "Psi4 1.11 repeated ωB97M-V's single points for 56 small molecules drawn at random, from its own first guess and with no search for the electronic state. Of 99 adiabatic ionisation energies and affinities, 88 agree within 0.02 eV (about 0.2% of an ionisation energy, or 1% of an affinity), and 9 differ by over 0.1 eV. In 8 of those Psi4's total energies are the higher, as they would be if it stopped in a higher state. The median difference is 0.3 meV. ", "ionisation": {"vertical_ionisation_energy": {"eV": {"ωB97M-V": 9.9, "PBE0-D3(BJ)": 9.16, "r²SCAN-D4": 8.69, "B2GP-PLYP-D3(BJ)": 9.85}, "agreement": "They agree on its sign, and span 1.21 eV (12% of ωB97M-V's).", "of_which_eV": {"spin–orbit": 0.0}}, "adiabatic_ionisation_energy": {"eV": {"ωB97M-V": 8.98, "PBE0-D3(BJ)": 8.79, "r²SCAN-D4": 8.66, "B2GP-PLYP-D3(BJ)": 8.94}, "agreement": "They agree on its sign, and span 0.32 eV (4% of ωB97M-V's).", "of_which_eV": {"zero-point": -0.06, "spin–orbit": 0.0}}, "the_ion's_relaxation_from_the_neutral's_structure_in_ωB97M-V_eV": -0.86, "the_orbital_that_is_emptied_in_ωB97M-V": {"percent_on": {"C 2p": 52, "O 2p": 32, "Si 3p": 5, "H 1s": 4, "C 2s": 4}, "rms_radius_Å": 2.4, "without_that_electron_it_is_a": "doublet"}}, "attachment": {"notes": ["At the neutral's structure, OMCTS⁻ isn't bound in these calculations, so no vertical affinity is given.", "No form of OMCTS⁻ was found that holds its electron and lies less than 1 eV above OMCTS, in ωB97X-D3(BJ) and without zero-point energy."]}, "breaking": {"a_threshold_is": "The least energy that an electron has to bring, for two parts at rest in their lowest forms. An ion can appear later than that, since no barrier or rate of breaking is calculated, and attachment happens only at the molecule's resonances, which aren't calculated either. A negative threshold means that the step gives out energy. To break a bond into neutrals or an ion pair, an electron usually has to excite the molecule first, which can take several eV more than the energy given. Only the breaks that are listed were calculated, and another, such as one within a ligand or the loss of H2 or HX, may need less.", "breaks": [{"parts": [{"species": "C7H21O4Si4 (SMILES C[Si]1O[Si](C)(C)O[Si](C)(C)O[Si](C)(C)O1)", "spins": {"C7H21O4Si4 (SMILES C[Si]1O[Si](C)(C)O[Si](C)(C)O[Si](C)(C)O1)": "doublet", "C7H21O4Si4⁺ (from the SMILES C[Si]1O[Si](C)(C)O[Si](C)(C)O[Si](C)(C)O1)": "singlet", "C7H21O4Si4⁻ (from the SMILES C[Si]1O[Si](C)(C)O[Si](C)(C)O[Si](C)(C)O1)": "singlet"}, "in_ωB97M-V_eV": {"adiabatic ionisation energy": 5.41, "adiabatic electron affinity": 1.53}}, {"species": "CH3", "name": "methyl radical", "spins": {"CH3": "doublet", "CH3⁺": "singlet", "CH3⁻": "singlet"}, "in_ωB97M-V_eV": {"adiabatic ionisation energy": 9.74, "adiabatic electron affinity": 0.05}}], "thresholds": [{"bond dissociation energy at 0 K": "OMCTS → C7H21O4Si4 (SMILES C[Si]1O[Si](C)(C)O[Si](C)(C)O[Si](C)(C)O1) + CH3", "eV": {"ωB97M-V": 4.2, "PBE0-D3(BJ)": 3.96, "r²SCAN-D4": 3.78, "B2GP-PLYP-D3(BJ)": 4.02}, "agreement": "They agree on its sign, and span 0.42 eV (10% of ωB97M-V's).", "of_which_eV": {"zero-point": -0.22, "spin–orbit": 0.0}}, {"dissociative ionisation": "e⁻ + OMCTS → C7H21O4Si4⁺ (from the SMILES C[Si]1O[Si](C)(C)O[Si](C)(C)O[Si](C)(C)O1) + CH3 + 2 e⁻", "eV": {"ωB97M-V": 9.6, "PBE0-D3(BJ)": 9.53, "r²SCAN-D4": 9.41, "B2GP-PLYP-D3(BJ)": 9.51}, "agreement": "They agree on its sign, and span 0.19 eV (2% of ωB97M-V's).", "of_which_eV": {"zero-point": -0.19, "spin–orbit": 0.0}, "dissociation_energy_of_OMCTS⁺_into_these_in_ωB97M-V_eV": 0.63}, {"dissociative ionisation": "e⁻ + OMCTS → C7H21O4Si4 (SMILES C[Si]1O[Si](C)(C)O[Si](C)(C)O[Si](C)(C)O1) + CH3⁺ + 2 e⁻", "eV": {"ωB97M-V": 13.93, "PBE0-D3(BJ)": 13.95, "r²SCAN-D4": 13.93, "B2GP-PLYP-D3(BJ)": 13.79}, "agreement": "They agree on its sign, and span 0.16 eV (1% of ωB97M-V's).", "of_which_eV": {"zero-point": -0.18, "spin–orbit": 0.0}, "dissociation_energy_of_OMCTS⁺_into_these_in_ωB97M-V_eV": 4.96}, {"dissociative attachment": "e⁻ + OMCTS → C7H21O4Si4⁻ (from the SMILES C[Si]1O[Si](C)(C)O[Si](C)(C)O[Si](C)(C)O1) + CH3", "eV": {"ωB97M-V": 2.67, "PBE0-D3(BJ)": 2.7, "r²SCAN-D4": 2.56, "B2GP-PLYP-D3(BJ)": 2.69}, "agreement": "They agree on its sign, and span 0.14 eV (5% of ωB97M-V's).", "of_which_eV": {"zero-point": -0.28, "spin–orbit": 0.0}}, {"dissociative attachment": "e⁻ + OMCTS → C7H21O4Si4 (SMILES C[Si]1O[Si](C)(C)O[Si](C)(C)O[Si](C)(C)O1) + CH3⁻", "eV": {"ωB97M-V": 4.15, "PBE0-D3(BJ)": 4.04, "r²SCAN-D4": 3.91, "B2GP-PLYP-D3(BJ)": 4.07}, "agreement": "They agree on its sign, and span 0.24 eV (6% of ωB97M-V's).", "of_which_eV": {"zero-point": -0.25, "spin–orbit": 0.0}}, {"ion pair": "e⁻ + OMCTS → C7H21O4Si4⁺ (from the SMILES C[Si]1O[Si](C)(C)O[Si](C)(C)O[Si](C)(C)O1) + CH3⁻ + e⁻", "eV": {"ωB97M-V": 9.55, "PBE0-D3(BJ)": 9.6, "r²SCAN-D4": 9.54, "B2GP-PLYP-D3(BJ)": 9.56}, "agreement": "They agree on its sign, and span 0.06 eV (1% of ωB97M-V's).", "of_which_eV": {"zero-point": -0.22, "spin–orbit": 0.0}}]}, {"parts": [{"species": "C8H23O4Si4 (SMILES [CH2][Si]1(C)O[Si](C)(C)O[Si](C)(C)O[Si](C)(C)O1)", "spins": {"C8H23O4Si4 (SMILES [CH2][Si]1(C)O[Si](C)(C)O[Si](C)(C)O[Si](C)(C)O1)": "doublet", "C8H23O4Si4⁺ (from the SMILES [CH2][Si]1(C)O[Si](C)(C)O[Si](C)(C)O[Si](C)(C)O1)": "singlet", "C8H23O4Si4⁻ (from the SMILES [CH2][Si]1(C)O[Si](C)(C)O[Si](C)(C)O[Si](C)(C)O1)": "singlet"}, "in_ωB97M-V_eV": {"adiabatic ionisation energy, to C8H23O4Si4⁺ (from the SMILES [CH2][Si]1(C)O[Si](C)(C)O[Si](C)(C)O[Si](C)(C)O1) (rearranged)": 5.2, "adiabatic electron affinity": 1.44}, "notes": ["C8H23O4Si4⁺ (from the SMILES [CH2][Si]1(C)O[Si](C)(C)O[Si](C)(C)O[Si](C)(C)O1) has 1 stretched or broken Si–C bond (2.78 Å), 1 new C–C contact at a bonding distance (1.54 Å), 1 new Si–Si contact at a bonding distance (2.50 Å) and 1 new Si–O contact at a bonding distance (1.79 Å).", "In the search's def2-SVP, the lowest form with the neutral's bonds is a triplet 4.2 eV higher, which may not be a minimum."]}, {"species": "H", "name": "hydrogen atom", "spins": {"H": "doublet", "H⁺": "singlet", "H⁻": "singlet"}, "in_ωB97M-V_eV": {"adiabatic ionisation energy": 13.45, "adiabatic electron affinity": 0.76}}], "thresholds": [{"bond dissociation energy at 0 K": "OMCTS → C8H23O4Si4 (SMILES [CH2][Si]1(C)O[Si](C)(C)O[Si](C)(C)O[Si](C)(C)O1) + H", "eV": {"ωB97M-V": 4.34, "PBE0-D3(BJ)": 4.21, "r²SCAN-D4": 4.14, "B2GP-PLYP-D3(BJ)": 4.25}, "agreement": "They agree on its sign, and span 0.20 eV (5% of ωB97M-V's).", "of_which_eV": {"zero-point": -0.38, "spin–orbit": 0.0}}, {"dissociative ionisation": "e⁻ + OMCTS → C8H23O4Si4⁺ (from the SMILES [CH2][Si]1(C)O[Si](C)(C)O[Si](C)(C)O[Si](C)(C)O1) (rearranged) + H + 2 e⁻", "eV": {"ωB97M-V": 9.55, "PBE0-D3(BJ)": 9.4, "r²SCAN-D4": 9.58, "B2GP-PLYP-D3(BJ)": 9.54}, "agreement": "They agree on its sign, and span 0.18 eV (2% of ωB97M-V's).", "of_which_eV": {"zero-point": -0.18, "spin–orbit": 0.0}, "dissociation_energy_of_OMCTS⁺_into_these_in_ωB97M-V_eV": 0.57}, {"dissociative ionisation": "e⁻ + OMCTS → C8H23O4Si4 (SMILES [CH2][Si]1(C)O[Si](C)(C)O[Si](C)(C)O[Si](C)(C)O1) + H⁺ + 2 e⁻", "eV": {"ωB97M-V": 17.79, "PBE0-D3(BJ)": 17.84, "r²SCAN-D4": 17.74, "B2GP-PLYP-D3(BJ)": 17.82}, "agreement": "They agree on its sign, and span 0.10 eV (1% of ωB97M-V's).", "of_which_eV": {"zero-point": -0.38, "spin–orbit": 0.0}, "dissociation_energy_of_OMCTS⁺_into_these_in_ωB97M-V_eV": 8.82}, {"dissociative attachment": "e⁻ + OMCTS → C8H23O4Si4⁻ (from the SMILES [CH2][Si]1(C)O[Si](C)(C)O[Si](C)(C)O[Si](C)(C)O1) + H", "eV": {"ωB97M-V": 2.9, "PBE0-D3(BJ)": 2.93, "r²SCAN-D4": 2.9, "B2GP-PLYP-D3(BJ)": 2.93}, "agreement": "They agree on its sign, and span 0.03 eV (1% of ωB97M-V's).", "of_which_eV": {"zero-point": -0.42, "spin–orbit": 0.0}}, {"dissociative attachment": "e⁻ + OMCTS → C8H23O4Si4 (SMILES [CH2][Si]1(C)O[Si](C)(C)O[Si](C)(C)O[Si](C)(C)O1) + H⁻", "eV": {"ωB97M-V": 3.58, "PBE0-D3(BJ)": 3.62, "r²SCAN-D4": 3.46, "B2GP-PLYP-D3(BJ)": 3.74}, "agreement": "They agree on its sign, and span 0.28 eV (8% of ωB97M-V's).", "of_which_eV": {"zero-point": -0.38, "spin–orbit": 0.0}}, {"ion pair": "e⁻ + OMCTS → C8H23O4Si4⁺ (from the SMILES [CH2][Si]1(C)O[Si](C)(C)O[Si](C)(C)O[Si](C)(C)O1) (rearranged) + H⁻ + e⁻", "eV": {"ωB97M-V": 8.78, "PBE0-D3(BJ)": 8.82, "r²SCAN-D4": 8.9, "B2GP-PLYP-D3(BJ)": 9.03}, "agreement": "They agree on its sign, and span 0.25 eV (3% of ωB97M-V's).", "of_which_eV": {"zero-point": -0.18, "spin–orbit": 0.0}}]}], "notes": ["In ωB97M-V the lowest dissociative ionisation here is e⁻ + OMCTS → C8H23O4Si4⁺ (from the SMILES [CH2][Si]1(C)O[Si](C)(C)O[Si](C)(C)O[Si](C)(C)O1) (rearranged) + H + 2 e⁻, at 9.55 eV. Another is lower in r²SCAN-D4 and B2GP-PLYP-D3(BJ).", "Of the thresholds given, the lowest whose ion keeps its own bonds is e⁻ + OMCTS → C7H21O4Si4⁺ (from the SMILES C[Si]1O[Si](C)(C)O[Si](C)(C)O[Si](C)(C)O1) + CH3 + 2 e⁻, at 9.60 eV.", "In ωB97M-V the lowest dissociative attachment here is e⁻ + OMCTS → C7H21O4Si4⁻ (from the SMILES C[Si]1O[Si](C)(C)O[Si](C)(C)O[Si](C)(C)O1) + CH3, at 2.67 eV. It's the lowest in the other methods too."]}, "structures": [{"species": "OMCTS", "spin": "singlet", "starts_relaxed": {"by the learned potential": 16, "by DFT": 2}, "in_ωB97X-D3(BJ)": {"parts": [{"part": "CH3", "count": 1, "distances_Å": {"C–H": [1.101, 1.101, 1.102]}, "Hirshfeld_charge_e": -0.07}, {"part": "Si", "count": 1, "distances_Å": {"C–Si": 1.858}, "Hirshfeld_charge_e": 0.5}, {"part": "CH3", "count": 7, "distances_Å": {"Si–C": 1.855, "C–H": [1.101, 1.101, 1.101]}, "Hirshfeld_charge_e": -0.08}, {"part": "O", "count": 4, "distances_Å": {"Si–O": [1.644, 1.645]}, "Hirshfeld_charge_e": -0.35}, {"part": "Si", "count": 3, "Hirshfeld_charge_e": 0.5}], "zero_point_energy_eV": 8.728, "atoms_Å": "C 0.000 0.000 0.000; Si 0.009 -0.682 -1.728; C 1.712 -1.106 -2.330; O -0.630 0.413 -2.775; Si -1.983 1.347 -2.755; C -1.557 3.033 -2.109; C -2.673 1.385 -4.479; O -3.073 0.680 -1.721; Si -4.008 -0.672 -1.773; C -5.696 -0.228 -2.401; C -4.040 -1.408 -0.067; O -3.346 -1.734 -2.838; Si -1.993 -2.669 -2.818; C -2.433 -4.374 -2.233; C -1.265 -2.655 -4.527; O -0.926 -2.036 -1.740; H 0.623 0.906 0.071; H -1.027 0.264 0.299; H 0.387 -0.739 0.718; H 2.362 -0.217 -2.333; H 1.668 -1.499 -3.358; H 2.177 -1.872 -1.690; H -0.794 3.516 -2.739; H -2.446 3.683 -2.084; H -1.159 2.961 -1.084; H -1.937 1.792 -5.190; H -3.580 2.009 -4.529; H -2.938 0.366 -4.804; H -6.346 -1.116 -2.447; H -5.628 0.197 -3.415; H -6.176 0.518 -1.749; H -3.020 -1.681 0.247; H -4.664 -2.315 -0.039; H -4.444 -0.691 0.664; H -3.182 -4.837 -2.895; H -1.545 -5.025 -2.208; H -2.854 -4.334 -1.216; H -0.993 -1.628 -4.815; H -1.985 -3.040 -5.266; H -0.358 -3.278 -4.575"}}, {"species": "OMCTS⁺", "spin": "doublet", "⟨S²⟩_in_ωB97M-V": 0.75, "starts_relaxed": {"by the learned potential": 32, "by DFT": 3}, "in_ωB97X-D3(BJ)": {"parts": [{"part": "CH3", "count": 1, "distances_Å": {"C–H": [1.096, 1.096, 1.098]}, "Hirshfeld_charge_e": 0.29, "Hirshfeld_spin": 0.65}, {"part": "Si", "count": 1, "distances_Å": {"C–Si": 2.179}, "Hirshfeld_charge_e": 0.61, "Hirshfeld_spin": 0.13}, {"part": "CH3", "count": 1, "distances_Å": {"Si–C": 1.84, "C–H": [1.098, 1.099, 1.104]}, "Hirshfeld_charge_e": 0.08, "Hirshfeld_spin": 0.1}, {"part": "O", "count": 2, "distances_Å": {"Si–O": [1.583, 1.7]}, "Hirshfeld_charge_e": -0.32, "Hirshfeld_spin": 0.06}, {"part": "Si", "count": 3, "Hirshfeld_charge_e": 0.53, "Hirshfeld_spin": 0.0}, {"part": "CH3", "count": 5, "distances_Å": {"Si–C": 1.842, "C–H": [1.101, 1.101, 1.101]}, "Hirshfeld_charge_e": -0.03, "Hirshfeld_spin": 0.0}, {"part": "O", "count": 1, "distances_Å": {"Si–O": [1.636, 1.659]}, "Hirshfeld_charge_e": -0.35, "Hirshfeld_spin": 0.0}, {"part": "CH3", "count": 1, "distances_Å": {"Si–C": 1.853, "C–H": [1.101, 1.101, 1.102]}, "Hirshfeld_charge_e": -0.05, "Hirshfeld_spin": 0.0}, {"part": "O", "count": 1, "distances_Å": {"Si–O": [1.626, 1.648]}, "Hirshfeld_charge_e": -0.35, "Hirshfeld_spin": 0.0}], "zero_point_energy_eV": 8.664, "atoms_Å": "C 0.000 0.000 0.000; Si 0.239 -0.346 -2.138; C 2.072 -0.492 -2.203; O -0.366 1.002 -2.705; Si -1.867 1.800 -2.703; C -1.562 3.484 -2.023; C -2.503 1.752 -4.434; O -2.779 0.929 -1.661; Si -3.844 -0.334 -1.813; C -5.444 0.246 -2.522; C -3.998 -1.115 -0.140; O -3.149 -1.387 -2.873; Si -1.924 -2.451 -2.982; C -2.223 -3.972 -1.983; C -1.510 -2.744 -4.755; O -0.567 -1.697 -2.289; H 0.656 0.865 0.151; H -1.080 0.190 -0.054; H 0.336 -0.964 0.399; H 2.557 0.440 -1.884; H 2.333 -0.684 -3.258; H 2.425 -1.337 -1.595; H -0.850 4.041 -2.653; H -2.502 4.057 -1.986; H -1.157 3.439 -1.000; H -1.789 2.228 -5.124; H -3.455 2.301 -4.509; H -2.677 0.718 -4.769; H -6.155 -0.592 -2.607; H -5.305 0.670 -3.528; H -5.902 1.016 -1.882; H -3.025 -1.453 0.249; H -4.664 -1.992 -0.180; H -4.424 -0.404 0.585; H -3.103 -4.511 -2.368; H -1.360 -4.653 -2.036; H -2.410 -3.732 -0.926; H -1.290 -1.798 -5.276; H -2.361 -3.217 -5.270; H -0.639 -3.410 -4.858"}}], "run_times": ["search over shapes, conformers and spins, with the learned potential OrbMol-v2, 3 runs (36 to 40 atoms): 65 to 108 s each on 4 vCPUs (AMD EPYC).", "ωB97X-D3(BJ) relaxations of a neutral species, with its vibrations, and its single points in four functionals and with spin–orbit coupling, and its ions at that structure, its Hartree–Fock orbitals and its dipole in small fields, in PySCF, 2 runs (39 to 40 atoms): 3,234 to 5,498 s each on 32 vCPUs (AMD EPYC).", "search over the ions' shapes, conformers and spins, with the learned potential OrbMol-v2, 4 runs (4 to 40 atoms): 24 to 796 s each on 4 vCPUs (AMD EPYC).", "ωB97X-D3(BJ) relaxations of a cation, with its vibrations, and its single points in four functionals and with spin–orbit coupling, in PySCF, 2 runs (39 to 40 atoms): 3,421 to 9,907 s each on 32 vCPUs (AMD EPYC).", "ωB97X-D3(BJ) relaxations of an anion, in PySCF (40 atoms): 5,261 s on 32 vCPUs (AMD EPYC).", "ωB97X-D3(BJ) relaxations of a neutral species, with its vibrations, and its single points in four functionals and with spin–orbit coupling, and its ions at that structure, its Hartree–Fock orbitals and its dipole in small fields, in PySCF (36 atoms): 6,152 s on 16 vCPUs (AMD EPYC).", "ωB97X-D3(BJ) relaxations of a cation, with its vibrations, and its single points in four functionals and with spin–orbit coupling, in PySCF (36 atoms): 4,649 s on 16 vCPUs (AMD EPYC).", "ωB97X-D3(BJ) relaxations of an anion, with its vibrations, and its single points in four functionals and with spin–orbit coupling, in PySCF (36 atoms): 6,886 s on 16 vCPUs (AMD EPYC).", "ωB97X-D3(BJ) relaxations of a neutral species, with its vibrations, and its single points in four functionals and with spin–orbit coupling, and its ions at that structure, its Hartree–Fock orbitals and its dipole in small fields, in PySCF, 2 runs (1 to 4 atoms): 6 to 35 s each on 4 vCPUs (AMD EPYC).", "ωB97X-D3(BJ) relaxations of a cation, with its vibrations, and its single points in four functionals and with spin–orbit coupling, in PySCF, 2 runs (1 to 4 atoms): 4 to 17 s each on 4 vCPUs (AMD EPYC).", "ωB97X-D3(BJ) relaxations of an anion, with its vibrations, and its single points in four functionals and with spin–orbit coupling, in PySCF, 2 runs (1 to 4 atoms): 4 to 29 s each on 4 vCPUs (AMD EPYC).", "ωB97X-D3(BJ) relaxations of an anion, with its vibrations, and its single points in four functionals and with spin–orbit coupling, in PySCF (39 atoms): 7,408 s on 32 vCPUs (AMD EPYC)."]}